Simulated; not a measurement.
{"formula": "Y2Si2O7", "space_group": "P2_1/c", "property": "point defect", "of": {"defect": "C on O's site", "site": ["O", "2a", 0, 0, 0]}, "method": {"name": "r²SCAN supercell at one k-point, searched from several starting structures in PBEsol, relaxed in VASP, given its energies by single points in our DFT code, corrected for its size, and set against HSE06's band edges", "program": "VASP 6.6.1 for the supercells' structures, with our DFT code for their energies, our DFT code for the band edges and the permittivity, and pydefect 0.10.1 for the correction", "known_error": "Twenty-four acceptors' levels were 0.26 eV from measured ones on average, and mostly too deep; formation energies were 0.5 eV off for Schottky and Frenkel pairs, nearly all in halides, and a like calculation of neutral oxygen vacancies was 0.8 eV off. All those tests but the oxygen vacancies' had VASP's energies for the supercells, and not our DFT code's. The cells weren't relaxed again in our DFT code, which would usually change the energies only slightly. A capture's relaxation and emission peak are more sensitive to that."}, "notes": ["The remaining notes are on the crystal's structure and ground state.", "The gap in r²SCAN is typically 20 to 30% too narrow, by our tests."], "caution": "Some of these results are doubtful; see the notes after them.", "structure": {"cell": {"a": 4.701, "b": 10.852, "c": 5.595, "beta": 96.09}, "sites": [["Y", "4e", 0.388, 0.1507, 0.5927], ["Si", "4e", 0.1405, 0.6118, 0.3566], ["O", "2a", 0, 0, 0], ["O", "4e", 0.1178, 0.2019, 0.2512], ["O", "4e", 0.2946, 0.5513, 0.135], ["O", "4e", 0.3771, 0.6823, 0.5399]], "relaxed_in": "r²SCAN", "starting_structure": "a calculated one from the Materials Project"}, "values": {"host_band_gap_eV": 6.73, "stable_charges": [4, 0, -1, -2], "further_charges_may_be_stable": true, "transition_levels": [{"charges": "+4/0", "above_valence_band_eV": 2.35, "below_conduction_band_eV": 4.38}, {"charges": "0/-1", "above_valence_band_eV": 3.76, "below_conduction_band_eV": 2.96}, {"charges": "-1/-2", "above_valence_band_eV": 4.65, "below_conduction_band_eV": 2.08}], "formation_energy_with_fermi_level_at_valence_band_top_eV": {"+4": -5.64, "+3": -2.39, "+1": 2.08, "0": 3.75, "-1": 7.51, "-2": 12.16}, "formation_energy_with_fermi_level_in_mid_gap_eV": 3.75, "growth_for_these_energies": {"favours_the_defect": "most", "chemical_potentials_from_elements_at_0_K_eV": {"C": 0.0, "O": -4.35}, "in_equilibrium_with": ["elemental C", "solid Y₂SiO₅ from the Materials Project", "solid SiC from the Materials Project"]}, "unpaired_electrons": {"+4": 0, "0": 2, "-1": 1, "-2": 0}}, "ground_state": {"method": "r²SCAN", "program": "our DFT code", "energy_above_hull_meV_per_atom": 0, "magnetic_order": "none"}, "notes_on_the_results": {"notes": ["Charges from +4 to −2 were calculated, in a supercell of 88 atoms whose images lie 10.4 Å apart. There, at one mean-value k-point, away from Γ, VASP relaxed 25 defect structures with PBEsol, and then, with r²SCAN, the best at each charge that the defect held. A relaxation stops, often at its first step in the second functional, once it is predicted to gain under 4 meV more in the first or 8 meV in the second, and that gain is counted. One that runs out of steps may have up to 50 meV left. The size correction (after Kumagai and Oba) uses a static permittivity of 8.5 to 10.3 by axis. Of three sites it is on the one that is lowest at a charge of −2, by 0.59 and 1.41 eV in PBEsol. Its other charges were started only there, and on another site its levels may differ. Of the four sites that O has, only three were calculated.", "Aligned by the mean electrostatic potential, HSE06's valence-band top lies 0.81 eV below r²SCAN's, and its conduction-band bottom 0.30 eV above r²SCAN's, whose gap is 5.61 eV with the supercell's settings. Unless it is said below, a deep level stays put while those edges move, so its depth changes by that edge's shift.", "The formation energies and levels are from single points in our DFT code with r²SCAN, at the same k-point, on the structures that VASP relaxed: the perfect cell's and the defect's at charges of +4, +3, +2, +1, 0, −1 and −2. The elements' energies are our DFT code's too, as the chemical potentials are. The structures, the spins, the orbitals that decide which states count and the relaxation that follows a capture are VASP's. So are r²SCAN's own gap and band edges above, and the energy by which the perfect crystal traps a carrier, which therefore compares only roughly with the energies here.", "The level (+4/0) takes more than one electron at once (negative U), and there the charge +3 lies 0.90 eV higher, +2 lies 1.20 eV higher and +1 lies 0.68 eV higher.", "At a charge of −2, it has 2 Si at 1.75 Å and 1 Y at 2.59 Å, where O had 2 Si at 1.63 Å, and lies 0.8 Å off the site. At a charge of −1, with one unpaired electron and 70% of the atoms' spin on one C, it has 2 Si at 1.76 Å and 1 Y at 2.64 Å, where O had 2 Si at 1.63 Å, and lies 0.6 Å off the site. At a charge of 0, with two unpaired electrons and 71% of the atoms' spin on one C, it has 2 Si at 1.79 Å, where O had 2 Si at 1.63 Å. At a charge of +4, it has 1 O at 1.14 Å, where O had 2 Si at 1.63 Å (of which 2 Si are now 2.94 to 3.06 Å away), and lies 0.7 Å off the site, and one Si atom has moved 1.8 Å away from the defect's site.", "With the Fermi level at the valence-band top, the formation energy is 0.25 eV at a charge of +2. By these runs that charge is never stable.", "O₂ is taken as no richer than at 1000 K and 1 bar, and all else is at 0 K. With the Fermi level less than 1.41 eV above the valence-band top, or less than 0.65 eV below the conduction-band bottom, its energy is below zero, so it would form until it had pushed the Fermi level back.", "The size correction reaches 2.3 eV, so the energy at a charge of +4 is less sure. No charge more positive than +4 was calculated, though it may reach one, so a level may be missing, and the formation energy too high. Each charge's spin was chosen in PBEsol, at a k-point that splits degenerate levels, so a higher one may be the true one. Only the nearest neighbours are listed, so longer bonds may be left out. HSE06 often makes so wide a gap too narrow, by a few tenths of an eV or, in the widest, by over 2 eV, so levels may lie further from one edge or both than is given, and one just inside the true gap may be missed. The edges' error also passes into the formation energies of charged states, and of those with a shallow or localised carrier.", "Another form of this crystal is 1 meV per atom lower, so this one may be unstable to a distortion that this supercell can't hold.", "With two or more holes, this defect may have a lower structure than the search found, since the atoms around it can then bond or move in more ways than were tried. So the values that this is likeliest to change aren't given, and the others are for the structures that were found."]}, "run_times": {"this_property": ["Our DFT code, r²SCAN single point, 9 runs: from 12 s (22 atoms, 40 k-points) to 1.9 min (88 atoms, 1 k-point, spin-polarised, charged cell) on 4 vCPUs (Intel Xeon), summing to 10 min.", "Our DFT code, HSE06 single point with band energies (22 atoms, 20 k-points, bands at 3 k-points): 71 s on 16 vCPUs (AMD EPYC).", "Our DFT code, r²SCAN single point with band energies (22 atoms, 72 k-points, bands at 4 k-points): 15 s on 4 vCPUs (AMD EPYC).", "Our DFT code, r²SCAN DFPT Γ-point phonons, permittivity and Born charges with their ground state (22 atoms, 40 k-points, further k-points of its own for the field's response): 2.4 min on 4 vCPUs (Intel Xeon 6975P-C).", "pydefect, finite-size charge corrections, 27 runs: 2 to 4 s each on 4 vCPUs (AMD EPYC), summing to 83 s.", "Its runs, timed or not, include those on the perfect crystal, and any on an element, but not those behind its hull of competing phases."]}}